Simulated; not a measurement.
{"formula": "Zr4MoCu3", "space_group": "P4/mmm", "property": "Bader charges", "method": {"name": "r²SCAN, with Bader's analysis of the density", "program": "our DFT code", "known_error": "In our tests on over 100 crystals, our DFT code's and VASP's mean charges of an element differed by 0.01 e in the median, and by about 0.3 e at most, in perchlorates, where our DFT code's match a calculation with all the electrons."}, "notes": ["Sites are numbered by element in the order of the structure's list, and are given only where an element's atoms differ by 0.05 e or more.", "A Bader charge is not an oxidation state: in a salt it's usually smaller, and in an alloy it also counts how the atoms share the space.", "Our own script averages the atoms' charges, and gives any maximum of the density on a bond between two like atoms of a non-metal or metalloid to those atoms.", "Electrons between the atoms, as in an electride, count as an atom's unless the density has a maximum there.", "The remaining notes are on the crystal's structure and ground state.", "r²SCAN can give a metal moments that are too large, or that the real one lacks, and can choose the wrong order."], "structure": {"cell": {"a": 3.312, "c": 12.925}, "sites": [["Zr", "2g", 0, 0, 0.1243], ["Zr", "2g", 0, 0, 0.3758], ["Mo", "1c", 0.5, 0.5, 0], ["Cu", "1d", 0.5, 0.5, 0.5], ["Cu", "2h", 0.5, 0.5, 0.2491]], "relaxed_in": "r²SCAN", "starting_structure": "a calculated one from the Alexandria database"}, "values": {"mean_charges_e": {"Zr": 1.21, "Mo": -1.2, "Cu": -1.21}, "charges_of_unlike_sites_e": {"Zr1": 1.18, "Zr2": 1.23}, "mean_basin_volumes_Å3": {"Zr": 15.6, "Mo": 21.8, "Cu": 19.1}}, "ground_state": {"method": "r²SCAN", "program": "our DFT code", "energy_above_hull_meV_per_atom": 55, "magnetic_order": "antiferromagnetic"}, "run_times": {"this_property": ["Our DFT code, r²SCAN single point with Bader charges (16 atoms, 338 k-points, spin-polarised): 36 s on 16 vCPUs (AMD EPYC)."]}}